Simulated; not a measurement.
{"material": "amorphous SiO₂/largely crystalline HfO₂ with an oxide layer of 75% Dy and 25% Ca", "family": "dipole layers between amorphous silica and largely crystalline hafnia", "design": {"dopant": "Ca", "codopant": "Dy", "share": 75}, "added_cations_1e14_per_cm2": {"Ca": 1.81, "Dy": 5.44}, "method": "Learned potentials made this structure. NEP89 quenched the two films, and PET-MAD relaxed them, and then, with every mass set to 25 u, melted the middle of the stack at 5000 K, held it at 3200 K for 4.5 ps, cooled it to 1400 K in 9 ps and then to 100 K, and relaxed it. r²SCAN in our DFT code at 500 eV (PAW, Γ point, dipole correction) then relaxed it for up to 12 steps, towards 0.12 eV/Å. Atoms tagged 0 stayed where the potentials put them, and those tagged 2 moved as one body. The undoped stacks' and crystalline oxides' values were calculated beforehand in our DFT code, with the same PAW files. A threshold shift is the vacuum step of a blank, which is the same stack with a layer of HfO₂, less this stack's. The learned potential is poor for open 4f shells, so it melted Y in place of Dy, and only the DFT relaxation tells the two apart. There Dy is trivalent, with its 4f electrons held in the core, so their levels are left out of the gap.", "check_against_measurements": "This method missed its check: for six elements, differences between mean shifts were 0.32 V off, where 0.25 was allowed and predicting no change gives 0.44. That supports a large change's direction, and not its size. The other quantities are unchecked. No measured shift was compared for Ca. Measured with Dy alone, in other stacks: about −0.25 V from a 1 nm cap, of which an unknown share reached the interface (Van Elshocht et al., Journal of Vacuum Science and Technology B 27, 209, 2009).", "limits": "There is no silicon channel, gate metal or fixed charge, and the layer was put at the interface by hand. The potentials have no explicit long-range electrostatics. PET-MAD's energies favour large dipoles more than r²SCAN's do, so it probably exaggerates differences between layers. The slab's free faces can set its gap. The melt's height is fixed by an assumed volume for each oxide, which the added thickness mostly repeats.", "note": "This is one small glass. Its step scatters from glass to glass by 0.6 to 1.2 V, depending on the layer, so only the mean of many is a prediction. A state's shares are as our DFT code divides it among the atoms, and another division would give other shares.", "caution": "Some of these results are doubtful; see the notes after them.", "zero_of_the_shifts": "The blank only adds HfO₂ to HfO₂, which should shift nothing, yet its vacuum step lies 0.26 ± 0.05 V from that of the stack with no layer, for an unknown cause. So the zero of these shifts is unsure by about that much, and those from the blank were mostly more negative than the measured ones.", "threshold_shift_of_all_cells_V": {"mean": -0.595, "standard_error": 0.078, "cells": 128, "mean_from_the_stack_with_no_layer": -0.33}, "r2SCAN": {"vacuum_step_hafnia_less_silica_eV": -0.745, "slab_gap_eV": 4.4, "highest_filled_state_shares": {"O": 0.95, "Si": 0.02, "Hf": 0.0, "Dy": 0.02, "Ca": 0.01}, "lowest_empty_state_shares": {"O": 0.62, "Si": 0.12, "Hf": 0.13, "Dy": 0.07, "Ca": 0.06}, "threshold_shift_V": -0.221, "largest_force_left_eV_per_angstrom": 0.099, "dopants": {"Ca": {"effective_coordination_number": 4.44, "oxygen_bond_angstrom": 2.37, "share_of_its_oxygens_on_Si": 0.67, "share_of_its_oxygens_on_Hf": 0.22}, "Dy": {"effective_coordination_number": 4.99, "oxygen_bond_angstrom": 2.242, "share_of_its_oxygens_on_Si": 0.4, "share_of_its_oxygens_on_Hf": 0.56}}, "Si_O_Si_bridges": 43, "oxygens_on_one_Si": 10, "O_O_bonds": 0}, "HSE06_on_that_structure": {"vacuum_step_hafnia_less_silica_eV": -0.835, "slab_gap_eV": 5.389}, "structure_from_the_learned_potentials": {"cell_angstrom": [10.5, 10.5, 29.0], "elements": "O Si Si Si O O O Si O O O O O O O Si O O Si Si O O Si O O Si O O Si O Si O Si O Si O O O Si O O O O O Si Si O O O Si O O O O Si O O Si O O O O O Si O Si O Si Si Si O O O O Hf O O O Hf Hf O Hf O Hf Hf O O Hf O O O O Hf O O O O Hf Hf O O O Hf O O Hf O O O O Hf O Hf Hf O O Hf Hf Hf O O O O O O O O O Hf O O Hf Hf Hf Hf O O O O Hf O O O O Dy O O O O O Dy Dy O Ca Dy Ca Dy O O O O O Dy", "tags": "0001010110010101001110110111000101111000000100001001010101111010110001011212121111122222121211121222222211212221121212112122121111212212112221111111111111111111111", "positions_angstrom": [[7.743, 0.365, 5.581], [9.655, 6.299, 8.199], [7.18, 1.645, 6.456], [8.536, 6.342, 11.02], [1.966, 5.513, 5.783], [2.393, 3.568, 9.627], [10.245, 7.582, 7.414], [2.014, 8.975, 10.296], [2.058, 1.744, 11.165], [6.762, 8.245, 5.386], [7.498, 1.3, 8.034], [5.596, 1.534, 14.696], [8.402, 5.485, 7.549], [5.784, 9.616, 12.175], [0.429, 5.288, 8.121], [9.287, 3.665, 14.257], [3.124, 0.401, 6.807], [3.268, 7.054, 7.545], [8.999, 9.696, 14.103], [0.792, 6.663, 11.827], [6.978, 6.643, 11.378], [9.973, 4.476, 5.829], [5.352, 6.235, 11.281], [4.564, 7.348, 12.205], [5.882, 6.712, 7.374], [10.103, 3.946, 11.397], [8.384, 9.496, 12.587], [7.328, 10.193, 10.158], [1.796, 0.036, 7.677], [5.55, 1.588, 6.256], [4.544, 6.226, 8.132], [1.02, 9.801, 11.21], [3.195, 3.532, 8.224], [9.024, 6.83, 9.568], [7.04, 1.516, 14.075], [8.048, 0.405, 14.826], [8.703, 4.719, 11.122], [1.057, 1.199, 8.572], [6.973, 10.341, 8.583], [4.412, 6.795, 5.247], [4.245, 4.676, 7.749], [9.366, 8.758, 5.395], [4.045, 2.17, 8.332], [1.587, 7.382, 10.585], [7.913, 9.271, 5.975], [8.308, 4.665, 6.152], [7.144, 5.593, 5.348], [2.264, 9.379, 8.722], [0.853, 5.019, 11.5], [2.872, 6.86, 5.967], [5.365, 10.351, 8.225], [4.81, 6.335, 9.739], [7.734, 9.245, 7.624], [3.578, 9.241, 10.744], [6.051, 6.814, 5.762], [10.391, 2.89, 10.217], [7.751, 3.126, 6.126], [7.197, 10.267, 11.782], [10.436, 10.475, 14.174], [9.682, 6.989, 11.975], [7.766, 3.0, 14.202], [1.903, 3.441, 7.212], [5.111, 4.842, 12.03], [0.908, 4.65, 6.689], [1.461, 6.847, 13.267], [4.336, 8.965, 12.113], [0.64, 10.018, 6.706], [0.274, 8.526, 6.215], [4.538, 0.976, 7.374], [1.334, 2.226, 9.833], [1.712, 7.989, 5.577], [9.05, 8.362, 14.99], [0.673, 5.667, 17.975], [2.194, 5.788, 21.932], [9.899, 2.287, 19.58], [10.167, 2.293, 21.725], [8.95, 5.238, 14.451], [2.194, 9.289, 21.935], [4.691, 2.289, 19.614], [4.629, 5.828, 19.703], [6.013, 2.068, 18.09], [9.909, 5.749, 19.544], [4.62, 6.551, 14.961], [3.66, 9.287, 23.332], [6.324, 0.544, 22.23], [7.44, 2.296, 21.933], [4.912, 5.794, 21.748], [6.324, 7.542, 22.231], [0.689, 9.388, 18.092], [4.955, 0.541, 23.705], [1.581, 7.451, 16.253], [7.77, 4.044, 23.749], [9.901, 9.306, 19.627], [5.851, 6.017, 18.027], [0.803, 4.041, 20.041], [7.437, 9.294, 21.935], [3.311, 2.216, 18.041], [3.66, 2.287, 23.332], [8.917, 2.293, 23.313], [10.209, 7.543, 23.68], [7.769, 0.545, 23.748], [10.165, 5.792, 21.725], [3.659, 5.788, 23.33], [4.912, 9.293, 21.749], [0.784, 7.531, 19.977], [2.13, 0.485, 18.352], [2.512, 7.537, 23.749], [8.813, 4.042, 19.481], [2.512, 4.038, 23.748], [4.955, 7.539, 23.705], [1.08, 0.538, 22.213], [3.5, 4.058, 19.721], [2.004, 7.637, 18.293], [1.08, 4.037, 22.21], [3.248, 9.248, 18.031], [2.512, 0.537, 23.753], [4.503, 5.398, 16.487], [8.917, 5.792, 23.313], [2.078, 4.002, 18.262], [6.013, 4.062, 19.988], [10.21, 4.039, 23.681], [8.755, 0.549, 19.934], [10.208, 0.542, 23.681], [4.955, 4.041, 23.706], [6.067, 7.516, 20.112], [4.913, 2.294, 21.749], [6.067, 0.522, 20.134], [6.021, 9.271, 18.15], [4.618, 9.266, 19.635], [3.505, 7.559, 19.893], [2.195, 2.286, 21.934], [7.313, 7.618, 18.47], [1.079, 7.539, 22.21], [8.916, 9.292, 23.313], [7.291, 0.468, 18.508], [7.439, 5.793, 21.933], [0.756, 2.293, 18.064], [8.548, 6.166, 17.617], [7.77, 7.542, 23.747], [6.324, 4.043, 22.231], [10.165, 9.292, 21.725], [3.565, 0.516, 19.859], [0.808, 0.559, 20.044], [10.169, 3.105, 15.446], [2.853, 7.713, 14.566], [5.976, 4.215, 16.03], [7.153, 1.249, 12.445], [8.644, 1.895, 17.775], [2.974, 4.103, 16.305], [1.974, 0.707, 16.272], [10.295, 1.17, 16.208], [3.658, 2.058, 15.631], [8.761, 7.492, 19.868], [3.058, 3.641, 12.045], [9.978, 6.642, 15.897], [6.537, 5.047, 13.971], [1.689, 0.512, 12.908], [3.247, 5.924, 18.073], [2.748, 2.256, 13.735], [10.011, 3.229, 12.844], [8.5, 9.292, 18.055], [3.384, 9.464, 13.344], [7.218, 3.944, 17.94]]}, "structure_after_r2SCAN": {"cell_angstrom": [10.5, 10.5, 29.0], "elements": "O Si Si Si O O O Si O O O O O O O Si O O Si Si O O Si O O Si O O Si O Si O Si O Si O O O Si O O O O O Si Si O O O Si O O O O Si O O Si O O O O O Si O Si O Si Si Si O O O O Hf O O O Hf Hf O Hf O Hf Hf O O Hf O O O O Hf O O O O Hf Hf O O O Hf O O Hf O O O O Hf O Hf Hf O O Hf Hf Hf O O O O O O O O O Hf O O Hf Hf Hf Hf O O O O Hf O O O O Dy O O O O O Dy Dy O Ca Dy Ca Dy O O O O O Dy", "tags": "0001010110010101001110110111000101111000000100001001010101111010110001011212121111122222121211121222222211212221121212112122121111212212112221111111111111111111111", "positions_angstrom": [[7.743, 0.365, 5.581], [9.655, 6.299, 8.199], [7.18, 1.645, 6.456], [8.546, 6.327, 11.018], [1.966, 5.513, 5.783], [2.399, 3.542, 9.628], [10.245, 7.582, 7.414], [2.073, 8.893, 10.274], [1.874, 1.787, 11.208], [6.762, 8.245, 5.386], [7.498, 1.3, 8.034], [5.747, 1.129, 14.75], [8.402, 5.485, 7.549], [5.862, 9.459, 12.105], [0.429, 5.288, 8.121], [9.351, 3.43, 14.155], [3.124, 0.401, 6.807], [3.268, 7.054, 7.545], [9.116, 9.443, 13.994], [0.821, 6.581, 11.766], [6.987, 6.634, 11.362], [9.973, 4.476, 5.829], [5.378, 6.177, 11.26], [4.56, 7.248, 12.202], [5.882, 6.712, 7.374], [10.051, 3.89, 11.306], [8.462, 9.329, 12.488], [7.374, 10.156, 10.128], [1.796, 0.036, 7.677], [5.55, 1.588, 6.256], [4.544, 6.226, 8.132], [1.151, 9.717, 11.25], [3.195, 3.532, 8.224], [9.03, 6.828, 9.568], [7.159, 1.257, 14.091], [8.222, 0.162, 14.77], [8.661, 4.7, 11.098], [1.057, 1.199, 8.572], [6.973, 10.341, 8.583], [4.412, 6.795, 5.247], [4.245, 4.676, 7.749], [9.366, 8.758, 5.395], [4.045, 2.17, 8.332], [1.594, 7.306, 10.512], [7.913, 9.271, 5.975], [8.308, 4.665, 6.152], [7.144, 5.593, 5.348], [2.264, 9.379, 8.722], [0.812, 4.94, 11.446], [2.872, 6.86, 5.967], [5.365, 10.351, 8.225], [4.819, 6.323, 9.73], [7.734, 9.245, 7.624], [3.663, 9.105, 10.658], [6.051, 6.814, 5.762], [10.322, 2.933, 10.043], [7.751, 3.126, 6.126], [7.267, 10.136, 11.745], [10.559, 10.193, 14.078], [9.723, 6.93, 11.962], [7.837, 2.757, 14.257], [1.903, 3.441, 7.212], [5.17, 4.753, 11.953], [0.908, 4.65, 6.689], [1.55, 6.714, 13.179], [4.394, 8.869, 12.05], [0.64, 10.018, 6.706], [0.274, 8.526, 6.215], [4.538, 0.976, 7.374], [1.279, 2.245, 9.811], [1.712, 7.989, 5.577], [9.121, 8.093, 14.845], [0.688, 5.415, 17.765], [2.225, 5.521, 21.716], [9.921, 2.03, 19.374], [10.198, 2.026, 21.509], [9.006, 4.996, 14.351], [2.226, 9.022, 21.718], [4.728, 2.03, 19.416], [4.665, 5.569, 19.5], [6.032, 1.804, 17.876], [9.925, 5.488, 19.338], [4.654, 6.324, 14.798], [3.692, 9.02, 23.116], [6.356, 0.277, 22.014], [7.471, 2.029, 21.717], [4.943, 5.527, 21.532], [6.356, 7.275, 22.014], [0.73, 9.143, 17.878], [4.986, 0.274, 23.489], [1.67, 7.196, 16.086], [7.802, 3.777, 23.533], [9.934, 9.052, 19.414], [5.873, 5.744, 17.798], [0.823, 3.784, 19.831], [7.468, 9.027, 21.719], [3.34, 1.977, 17.876], [3.691, 2.02, 23.116], [8.948, 2.026, 23.097], [10.24, 7.276, 23.464], [7.8, 0.278, 23.532], [10.197, 5.525, 21.509], [3.69, 5.521, 23.114], [4.943, 9.026, 21.533], [0.809, 7.272, 19.768], [2.181, 0.228, 18.147], [2.543, 7.27, 23.532], [8.836, 3.784, 19.264], [2.544, 3.771, 23.532], [4.987, 7.272, 23.489], [1.112, 0.271, 21.997], [3.536, 3.8, 19.545], [2.053, 7.39, 18.118], [1.111, 3.77, 21.994], [3.3, 8.991, 17.816], [2.543, 0.27, 23.537], [4.47, 5.16, 16.301], [8.948, 5.524, 23.096], [2.101, 3.749, 18.086], [6.054, 3.798, 19.756], [10.242, 3.772, 23.465], [8.781, 0.292, 19.715], [10.239, 0.275, 23.464], [4.987, 3.774, 23.49], [6.104, 7.253, 19.886], [4.944, 2.027, 21.533], [6.107, 0.251, 19.909], [6.061, 9.011, 17.918], [4.67, 9.01, 19.417], [3.545, 7.314, 19.694], [2.226, 2.019, 21.718], [7.356, 7.358, 18.254], [1.111, 7.272, 21.994], [8.947, 9.025, 23.097], [7.328, 0.209, 18.279], [7.47, 5.526, 21.717], [0.793, 2.019, 17.873], [8.569, 5.901, 17.408], [7.801, 7.275, 23.531], [6.356, 3.776, 22.015], [10.196, 9.025, 21.509], [3.602, 0.248, 19.65], [0.84, 0.295, 19.831], [10.35, 2.839, 15.232], [2.958, 7.606, 14.449], [5.853, 3.888, 15.828], [7.226, 1.092, 12.45], [8.677, 1.656, 17.567], [2.952, 3.866, 16.143], [2.07, 0.493, 16.052], [10.349, 0.915, 16.062], [3.836, 1.856, 15.552], [8.784, 7.232, 19.656], [3.079, 3.595, 12.019], [10.069, 6.382, 15.761], [6.578, 4.803, 13.86], [1.789, 0.452, 12.924], [3.258, 5.659, 17.922], [3.042, 2.129, 13.614], [9.949, 3.049, 12.676], [8.543, 9.029, 17.85], [3.461, 9.403, 13.267], [7.222, 3.68, 17.745]]}, "notes_on_the_results": {"known_limit": "Where our DFT code holds a lanthanide's 4f shell in the core, it uses pslibrary's PAW files with an added f projector. That projector was set by agreement with VASP, so a repeat in VASP isn't wholly independent. "}, "run_times": ["melt and quench of 2 cells with the learned potential PET-MAD, 64 runs (163 atoms): 2,611 to 8,496 s each on 4 vCPUs (AMD EPYC, Intel Xeon).", "r²SCAN relaxation in our DFT code, 128 runs (163 atoms): 133 to 1,072 s each on 16 vCPUs (AMD EPYC, Intel Xeon).", "HSE06 single point in our DFT code, 4 runs (163 atoms): 507 to 1,267 s each on 16 vCPUs (AMD EPYC, Intel Xeon)."]}